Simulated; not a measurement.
{"formula": "BaPdCl6", "space_group": "C2/c", "property": "spin–orbit splittings at the band edges", "method": {"name": "r²SCAN with spin–orbit coupling", "program": "dft", "known_error": "In our tests on 11 semiconductors with no atom heavier than tellurium, r²SCAN's split-off energies were typically 5% under the measured ones (in Carrier and Wei, arXiv:cond-mat/0403409), while its gaps are usually too narrow, and its spin splittings have had only one test against measurement (Sakano et al., arXiv:1205.3005)."}, "notes": ["The bands, and so the gap, were made self-consistent with spin–orbit coupling, with no atom moved.", "The crystal has an inversion, which with time reversal keeps every level twofold, so no band's spins are split.", "Coordinates of k are in the reciprocal axes of the conventional cell.", "The remaining notes are on the crystal's structure and ground state.", "In our tests on compounds of Rh, Ir, Pd, Pt or Au with oxygen or a halogen, the gap in r²SCAN+rVV10 was typically 30 to 50% narrower than HSE06's, which may itself be too wide."], "caution": "The crystal's structure or ground state is in some doubt; see the notes after the results.", "values": {"r²SCAN_gap_without_the_coupling_eV": 1.44, "r²SCAN_gap_with_the_coupling_eV": 1.44, "valence_top_at": "near k = (0.62, 0.29, 0.47)", "conduction_bottom_at": "zone-boundary point k = (1, 0, 0)", "valence_spin_splitting_meV": 0, "valence_spin_splitting_coefficient_α_eV_Å": 0, "conduction_spin_splitting_meV": 0, "conduction_spin_splitting_coefficient_α_eV_Å": 0}, "structure": {"cell": {"a": 9.54, "b": 8.677, "c": 10.268, "beta": 90.91}, "sites": [["Ba", "4e", 0, 0.5274, 0.25], ["Pd", "4c", 0.25, 0.25, 0], ["Cl", "8f", 0.0162, 0.1958, 0.9501], ["Cl", "8f", 0.1987, 0.4878, 0.5028], ["Cl", "8f", 0.2043, 0.2288, 0.222]], "relaxed_in": "r²SCAN+rVV10", "starting_structure": "a guess, made by putting other elements into another crystal's structure, and relaxing or resizing it with learned potentials"}, "ground_state": {"method": "r²SCAN+rVV10", "program": "dft", "energy_above_hull_meV_per_atom": 0, "magnetic_order": "none"}, "notes_on_the_results": {"notes": ["Without the coupling, neither edge is a threefold level that lies clear of the other bands, so no split-off energy is given.", "The remaining notes are on the crystal's structure and ground state.", "Learned potentials relaxed some other structures of this formula and put them higher, and DFT didn't calculate them, so one may still be lower."]}, "run_times": {"this_property": ["r²SCAN single point (16 atoms, 24 k-points): 15 s on 4 vCPUs (Intel Xeon).", "r²SCAN single point (16 atoms, 100 k-points): 12 s on 16 vCPUs (Intel Xeon).", "r²SCAN single point with band energies, 2 runs (16 atoms, 24 k-points): 11 s (bands at 44 k-points) and 12 s (bands at 32 k-points) on 16 vCPUs (Intel Xeon).", "r²SCAN single point with band energies (16 atoms, 24 k-points, bands at 17 k-points): 19 s on 4 vCPUs (Intel Xeon).", "r²SCAN+SOC single point with band energies (16 atoms, 24 k-points, with a search for the band edges over many further k-points): 41 s on 16 vCPUs (Intel Xeon).", "Together these used 23 vCPU-minutes."]}}